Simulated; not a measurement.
{"series": "A film of polar (Pca2₁) Hf₀.₅Zr₀.₅O₂ (001), 8 cation planes thick, at the polar bulk's lattice, between two like electrodes, with Pt in place of the metal of the electrode's first plane at the top face", "what_changes": "both electrodes", "about": "These values are gathered from the members' own records, and the series may have further members that aren't given here. A pair of members is compared in the methods that have both. The methods disagree on it if two put it in opposite orders, each by more than any stated margin, and it's otherwise too close to tell if one is within that margin. Signs are counted likewise. A percentage is null where the mean size is within the margin. Agreement between methods doesn't show that they're right.", "quantities": [{"quantity": "the electron barrier at the top electrode, with the polarisation pointing towards it, with HSE06's band edges, in eV", "methods_and_checks": ["Each is a shorted, periodic stack at 0 K, relaxed in r²SCAN+rVV10 in VASP from one domain, with interfaces that the learned potential PET-MAD proposed. The other methods are single points on that structure. The electrodes are strained onto the film, by amounts and in cells that can differ between members. An alloy is one ordered arrangement. A stack with an electrode of pure Fe, Co or Ni has collinear spin, and any other has no spin, even if it's magnetic. A barrier is the distance from the Fermi level to the film's band edge, extrapolated to its outermost cations along the straight line of the electrostatic potential at its middle's atoms, whose slope is the field. In a polar (001) fluorite that line is fitted with a tail from each face, which falls to 31% a plane, so its field is the one that the middle would have without the faces' distortions. The values with HSE06's edges are r²SCAN+rVV10's, moved by HSE06's shift of the edge in the film's bulk, so for one bulk their changes are r²SCAN+rVV10's own. These ideal interfaces miss our marks against measured ones, which are rough, oxidised and full of defects. Our 52 barriers with HSE06's edges are a mean of 0.6 eV (28%) off, counting three that we couldn't calculate as wholly wrong, and their changes between electrodes 0.47 eV (94%), with 71% of signs right. In GaN the Fermi level always came out too near the valence band, by up to 1.2 eV. In our own tests, HSE06 in the whole stack differed from its edges alone by a mean of 0.15 eV, and by up to 0.7 (25%). An electrode twice as thick moved two stacks' barriers by up to 0.07 eV (3%), and Quantum ESPRESSO matched VASP's PBEsol barriers to a mean of 0.01 eV (under 1%). Faces of nearly the same energy can have very different barriers, and the search can miss a lower one. Between HfO₂, Hf₀.₅Zr₀.₅O₂ and ZrO₂ on one electrode, beyond the usual shift between those films, 30% of the barriers differed by over 0.25 eV (14% of their mean), and the worst by 2.5 eV, which can reverse the change on switching. So such a difference may come from the face that was found, and not from the film or electrode."], "members": [{"member": "Mo(110)", "note": "Its cell has 79 Å², with an electrode strained by up to 3%. The film is reconstructed at the face that the polarisation points towards, which can move a barrier by several tenths of an eV. It has doubts on a distorted electrode.", "HSE06's edges on r²SCAN+rVV10's line-up": 3.64}, {"member": "Ti-ended TiN(111)", "note": "Its cell has 79 Å², with an electrode strained by up to 1%. The film is reconstructed at both faces, which can move a barrier by several tenths of an eV. It has doubts on a distorted electrode.", "HSE06's edges on r²SCAN+rVV10's line-up": 3.26}, {"member": "W(110)", "note": "Its cell has 79 Å², with an electrode strained by up to 2%. The film is reconstructed at the face that the polarisation points towards, which can move a barrier by several tenths of an eV. It has doubts on a distorted electrode.", "HSE06's edges on r²SCAN+rVV10's line-up": 3.57}]}, {"quantity": "the electron barrier at the top electrode, with the polarisation pointing towards it, in eV", "methods_and_checks": ["Each is a shorted, periodic stack at 0 K, relaxed in r²SCAN+rVV10 in VASP from one domain, with interfaces that the learned potential PET-MAD proposed. The other methods are single points on that structure. The electrodes are strained onto the film, by amounts and in cells that can differ between members. An alloy is one ordered arrangement. A stack with an electrode of pure Fe, Co or Ni has collinear spin, and any other has no spin, even if it's magnetic. A barrier is the distance from the Fermi level to the film's band edge, extrapolated to its outermost cations along the straight line of the electrostatic potential at its middle's atoms, whose slope is the field. In a polar (001) fluorite that line is fitted with a tail from each face, which falls to 31% a plane, so its field is the one that the middle would have without the faces' distortions. These ideal interfaces miss our marks against measured ones, which are rough, oxidised and full of defects. Our 52 barriers with HSE06's edges are a mean of 0.6 eV (28%) off, counting three that we couldn't calculate as wholly wrong, and their changes between electrodes 0.47 eV (94%), with 71% of signs right. In GaN the Fermi level always came out too near the valence band, by up to 1.2 eV. In our own tests, HSE06 in the whole stack differed from its edges alone by a mean of 0.15 eV, and by up to 0.7 (25%). An electrode twice as thick moved two stacks' barriers by up to 0.07 eV (3%), and Quantum ESPRESSO matched VASP's PBEsol barriers to a mean of 0.01 eV (under 1%). Faces of nearly the same energy can have very different barriers, and the search can miss a lower one. Between HfO₂, Hf₀.₅Zr₀.₅O₂ and ZrO₂ on one electrode, beyond the usual shift between those films, 30% of the barriers differed by over 0.25 eV (14% of their mean), and the worst by 2.5 eV, which can reverse the change on switching. So such a difference may come from the face that was found, and not from the film or electrode."], "members": [{"member": "Mo(110)", "note": "Its cell has 79 Å², with an electrode strained by up to 3%. The film is reconstructed at the face that the polarisation points towards, which can move a barrier by several tenths of an eV. It has doubts on a distorted electrode.", "r²SCAN+rVV10": 3.22, "PBEsol": 2.87, "LDA": 2.8, "RPBE": 2.94, "TASK": 3.67}, {"member": "Ti-ended TiN(111)", "note": "Its cell has 79 Å², with an electrode strained by up to 1%. The film is reconstructed at both faces, which can move a barrier by several tenths of an eV. It has doubts on a distorted electrode.", "r²SCAN+rVV10": 2.84, "PBEsol": 2.5, "LDA": 2.45, "RPBE": 2.57, "TASK": 3.3}, {"member": "W(110)", "note": "Its cell has 79 Å², with an electrode strained by up to 2%. The film is reconstructed at the face that the polarisation points towards, which can move a barrier by several tenths of an eV. It has doubts on a distorted electrode.", "r²SCAN+rVV10": 3.15, "PBEsol": 2.79, "LDA": 2.72, "RPBE": 2.87, "TASK": 3.59}], "agreement": {"margin": 0.05, "all methods": {"on_each_member's_sign": {"agree": 3, "disagree": 0}, "on_each_pair's_order": {"agree": 3, "disagree": 0}}, "PBEsol against r²SCAN+rVV10": {"on_each_member's_sign": {"agree": 3, "disagree": 0}, "on_each_pair's_order": {"agree": 3, "disagree": 0}, "mean_difference": -0.35, "mean_absolute_difference_as_percent_of_the_mean_size": 11.4, "mean_absolute_difference_in_changes_between_members_as_percent_of_their_mean_size": 5.3}, "LDA against r²SCAN+rVV10": {"on_each_member's_sign": {"agree": 3, "disagree": 0}, "on_each_pair's_order": {"agree": 3, "disagree": 0}, "mean_difference": -0.413, "mean_absolute_difference_as_percent_of_the_mean_size": 13.5, "mean_absolute_difference_in_changes_between_members_as_percent_of_their_mean_size": 10.5}, "RPBE against r²SCAN+rVV10": {"on_each_member's_sign": {"agree": 3, "disagree": 0}, "on_each_pair's_order": {"agree": 3, "disagree": 0}, "mean_difference": -0.277, "mean_absolute_difference_as_percent_of_the_mean_size": 9.0, "mean_absolute_difference_in_changes_between_members_as_percent_of_their_mean_size": 2.6}, "TASK against r²SCAN+rVV10": {"on_each_member's_sign": {"agree": 3, "disagree": 0}, "on_each_pair's_order": {"agree": 3, "disagree": 0}, "mean_difference": 0.45, "mean_absolute_difference_as_percent_of_the_mean_size": 14.7, "mean_absolute_difference_in_changes_between_members_as_percent_of_their_mean_size": 5.3}}}, {"quantity": "the electron barrier at the top electrode, with the polarisation pointing away from it, with HSE06's band edges, in eV", "methods_and_checks": ["Each is a shorted, periodic stack at 0 K, relaxed in r²SCAN+rVV10 in VASP from one domain, with interfaces that the learned potential PET-MAD proposed. The other methods are single points on that structure. The electrodes are strained onto the film, by amounts and in cells that can differ between members. An alloy is one ordered arrangement. A stack with an electrode of pure Fe, Co or Ni has collinear spin, and any other has no spin, even if it's magnetic. A barrier is the distance from the Fermi level to the film's band edge, extrapolated to its outermost cations along the straight line of the electrostatic potential at its middle's atoms, whose slope is the field. In a polar (001) fluorite that line is fitted with a tail from each face, which falls to 31% a plane, so its field is the one that the middle would have without the faces' distortions. The values with HSE06's edges are r²SCAN+rVV10's, moved by HSE06's shift of the edge in the film's bulk, so for one bulk their changes are r²SCAN+rVV10's own. These ideal interfaces miss our marks against measured ones, which are rough, oxidised and full of defects. Our 52 barriers with HSE06's edges are a mean of 0.6 eV (28%) off, counting three that we couldn't calculate as wholly wrong, and their changes between electrodes 0.47 eV (94%), with 71% of signs right. In GaN the Fermi level always came out too near the valence band, by up to 1.2 eV. In our own tests, HSE06 in the whole stack differed from its edges alone by a mean of 0.15 eV, and by up to 0.7 (25%). An electrode twice as thick moved two stacks' barriers by up to 0.07 eV (3%), and Quantum ESPRESSO matched VASP's PBEsol barriers to a mean of 0.01 eV (under 1%). Faces of nearly the same energy can have very different barriers, and the search can miss a lower one. Between HfO₂, Hf₀.₅Zr₀.₅O₂ and ZrO₂ on one electrode, beyond the usual shift between those films, 30% of the barriers differed by over 0.25 eV (14% of their mean), and the worst by 2.5 eV, which can reverse the change on switching. So such a difference may come from the face that was found, and not from the film or electrode."], "members": [{"member": "Mo(110)", "note": "Its cell has 79 Å², with an electrode strained by up to 3%. The film is reconstructed at the face that the polarisation points towards, which can move a barrier by several tenths of an eV. It has doubts on a distorted electrode.", "HSE06's edges on r²SCAN+rVV10's line-up": 2.64}, {"member": "Ti-ended TiN(111)", "note": "Its cell has 79 Å², with an electrode strained by up to 1%. The film is reconstructed at both faces, which can move a barrier by several tenths of an eV. It has doubts on a distorted electrode.", "HSE06's edges on r²SCAN+rVV10's line-up": 3.04}, {"member": "W(110)", "note": "Its cell has 79 Å², with an electrode strained by up to 2%. The film is reconstructed at the face that the polarisation points towards, which can move a barrier by several tenths of an eV. It has doubts on a distorted electrode.", "HSE06's edges on r²SCAN+rVV10's line-up": 2.69}]}, {"quantity": "the electron barrier at the top electrode, with the polarisation pointing away from it, in eV", "methods_and_checks": ["Each is a shorted, periodic stack at 0 K, relaxed in r²SCAN+rVV10 in VASP from one domain, with interfaces that the learned potential PET-MAD proposed. The other methods are single points on that structure. The electrodes are strained onto the film, by amounts and in cells that can differ between members. An alloy is one ordered arrangement. A stack with an electrode of pure Fe, Co or Ni has collinear spin, and any other has no spin, even if it's magnetic. A barrier is the distance from the Fermi level to the film's band edge, extrapolated to its outermost cations along the straight line of the electrostatic potential at its middle's atoms, whose slope is the field. In a polar (001) fluorite that line is fitted with a tail from each face, which falls to 31% a plane, so its field is the one that the middle would have without the faces' distortions. These ideal interfaces miss our marks against measured ones, which are rough, oxidised and full of defects. Our 52 barriers with HSE06's edges are a mean of 0.6 eV (28%) off, counting three that we couldn't calculate as wholly wrong, and their changes between electrodes 0.47 eV (94%), with 71% of signs right. In GaN the Fermi level always came out too near the valence band, by up to 1.2 eV. In our own tests, HSE06 in the whole stack differed from its edges alone by a mean of 0.15 eV, and by up to 0.7 (25%). An electrode twice as thick moved two stacks' barriers by up to 0.07 eV (3%), and Quantum ESPRESSO matched VASP's PBEsol barriers to a mean of 0.01 eV (under 1%). Faces of nearly the same energy can have very different barriers, and the search can miss a lower one. Between HfO₂, Hf₀.₅Zr₀.₅O₂ and ZrO₂ on one electrode, beyond the usual shift between those films, 30% of the barriers differed by over 0.25 eV (14% of their mean), and the worst by 2.5 eV, which can reverse the change on switching. So such a difference may come from the face that was found, and not from the film or electrode."], "members": [{"member": "Mo(110)", "note": "Its cell has 79 Å², with an electrode strained by up to 3%. The film is reconstructed at the face that the polarisation points towards, which can move a barrier by several tenths of an eV. It has doubts on a distorted electrode.", "r²SCAN+rVV10": 2.22, "PBEsol": 1.93, "LDA": 1.88, "RPBE": 1.98, "TASK": 2.59}, {"member": "Ti-ended TiN(111)", "note": "Its cell has 79 Å², with an electrode strained by up to 1%. The film is reconstructed at both faces, which can move a barrier by several tenths of an eV. It has doubts on a distorted electrode.", "r²SCAN+rVV10": 2.62, "PBEsol": 2.3, "LDA": 2.27, "RPBE": 2.36, "TASK": 3.02}, {"member": "W(110)", "note": "Its cell has 79 Å², with an electrode strained by up to 2%. The film is reconstructed at the face that the polarisation points towards, which can move a barrier by several tenths of an eV. It has doubts on a distorted electrode.", "r²SCAN+rVV10": 2.26, "PBEsol": 1.97, "LDA": 1.92, "RPBE": 2.02, "TASK": 2.63}], "agreement": {"margin": 0.05, "all methods": {"on_each_member's_sign": {"agree": 3, "disagree": 0}, "on_each_pair's_order": {"agree": 2, "disagree": 0, "too_close_to_tell": 1}}, "PBEsol against r²SCAN+rVV10": {"on_each_member's_sign": {"agree": 3, "disagree": 0}, "on_each_pair's_order": {"agree": 2, "disagree": 0, "too_close_to_tell": 1}, "mean_difference": -0.3, "mean_absolute_difference_as_percent_of_the_mean_size": 12.7, "mean_absolute_difference_in_changes_between_members_as_percent_of_their_mean_size": 7.5}, "LDA against r²SCAN+rVV10": {"on_each_member's_sign": {"agree": 3, "disagree": 0}, "on_each_pair's_order": {"agree": 2, "disagree": 0, "too_close_to_tell": 1}, "mean_difference": -0.343, "mean_absolute_difference_as_percent_of_the_mean_size": 14.5, "mean_absolute_difference_in_changes_between_members_as_percent_of_their_mean_size": 2.5}, "RPBE against r²SCAN+rVV10": {"on_each_member's_sign": {"agree": 3, "disagree": 0}, "on_each_pair's_order": {"agree": 2, "disagree": 0, "too_close_to_tell": 1}, "mean_difference": -0.247, "mean_absolute_difference_as_percent_of_the_mean_size": 10.4, "mean_absolute_difference_in_changes_between_members_as_percent_of_their_mean_size": 5.0}, "TASK against r²SCAN+rVV10": {"on_each_member's_sign": {"agree": 3, "disagree": 0}, "on_each_pair's_order": {"agree": 2, "disagree": 0, "too_close_to_tell": 1}, "mean_difference": 0.38, "mean_absolute_difference_as_percent_of_the_mean_size": 16.1, "mean_absolute_difference_in_changes_between_members_as_percent_of_their_mean_size": 7.5}}}, {"quantity": "the upward polarisation in the film's middle, as a share of the bulk's at the same strain, after relaxing from the upward state", "methods_and_checks": ["Each is a shorted, periodic stack at 0 K, relaxed in r²SCAN+rVV10 in VASP from one domain, with interfaces that the learned potential PET-MAD proposed. The other methods are single points on that structure. The electrodes are strained onto the film, by amounts and in cells that can differ between members. An alloy is one ordered arrangement. A stack with an electrode of pure Fe, Co or Ni has collinear spin, and any other has no spin, even if it's magnetic. The barriers' changes on switching also miss our mark. Eight are a mean of 0.7 eV (130%) from measured ones, which is worse than guessing no change. SrRuO₃'s screening length on BaTiO₃ is 2.1 and 3.4 times two measured ones. An electrode twice as thick moved two stacks' changes by 0.05 eV (14 and 10%). Faces of nearly the same energy can have very different barriers, and the search can miss a lower one. Between HfO₂, Hf₀.₅Zr₀.₅O₂ and ZrO₂ on one electrode, beyond the usual shift between those films, 30% of the barriers differed by over 0.25 eV (14% of their mean), and the worst by 2.5 eV, which can reverse the change on switching. So such a difference may come from the face that was found, and not from the film or electrode."], "members": [{"member": "Mo(110)", "note": "Its cell has 79 Å², with an electrode strained by up to 3%. The film is reconstructed at the face that the polarisation points towards, which can move a barrier by several tenths of an eV. It has doubts on a distorted electrode.", "r²SCAN+rVV10": 1.23}, {"member": "Ti-ended TiN(111)", "note": "Its cell has 79 Å², with an electrode strained by up to 1%. The film is reconstructed at both faces, which can move a barrier by several tenths of an eV. It has doubts on a distorted electrode.", "r²SCAN+rVV10": 1.26}, {"member": "W(110)", "note": "Its cell has 79 Å², with an electrode strained by up to 2%. The film is reconstructed at the face that the polarisation points towards, which can move a barrier by several tenths of an eV. It has doubts on a distorted electrode.", "r²SCAN+rVV10": 1.23}]}, {"quantity": "the downward polarisation in the film's middle, as a share of the bulk's at the same strain, after relaxing from the downward state", "methods_and_checks": ["Each is a shorted, periodic stack at 0 K, relaxed in r²SCAN+rVV10 in VASP from one domain, with interfaces that the learned potential PET-MAD proposed. The other methods are single points on that structure. The electrodes are strained onto the film, by amounts and in cells that can differ between members. An alloy is one ordered arrangement. A stack with an electrode of pure Fe, Co or Ni has collinear spin, and any other has no spin, even if it's magnetic. The barriers' changes on switching also miss our mark. Eight are a mean of 0.7 eV (130%) from measured ones, which is worse than guessing no change. SrRuO₃'s screening length on BaTiO₃ is 2.1 and 3.4 times two measured ones. An electrode twice as thick moved two stacks' changes by 0.05 eV (14 and 10%). Faces of nearly the same energy can have very different barriers, and the search can miss a lower one. Between HfO₂, Hf₀.₅Zr₀.₅O₂ and ZrO₂ on one electrode, beyond the usual shift between those films, 30% of the barriers differed by over 0.25 eV (14% of their mean), and the worst by 2.5 eV, which can reverse the change on switching. So such a difference may come from the face that was found, and not from the film or electrode."], "members": [{"member": "Mo(110)", "note": "Its cell has 79 Å², with an electrode strained by up to 3%. The film is reconstructed at the face that the polarisation points towards, which can move a barrier by several tenths of an eV. It has doubts on a distorted electrode.", "r²SCAN+rVV10": 0.86}, {"member": "Ti-ended TiN(111)", "note": "Its cell has 79 Å², with an electrode strained by up to 1%. The film is reconstructed at both faces, which can move a barrier by several tenths of an eV. It has doubts on a distorted electrode.", "r²SCAN+rVV10": 0.54}, {"member": "W(110)", "note": "Its cell has 79 Å², with an electrode strained by up to 2%. The film is reconstructed at the face that the polarisation points towards, which can move a barrier by several tenths of an eV. It has doubts on a distorted electrode.", "r²SCAN+rVV10": 0.96}]}, {"quantity": "the top electrode's electron barrier with the polarisation pointing away from it, less that with it pointing towards it, in eV", "methods_and_checks": ["Each is a shorted, periodic stack at 0 K, relaxed in r²SCAN+rVV10 in VASP from one domain, with interfaces that the learned potential PET-MAD proposed. The other methods are single points on that structure. The electrodes are strained onto the film, by amounts and in cells that can differ between members. An alloy is one ordered arrangement. A stack with an electrode of pure Fe, Co or Ni has collinear spin, and any other has no spin, even if it's magnetic. A barrier is the distance from the Fermi level to the film's band edge, extrapolated to its outermost cations along the straight line of the electrostatic potential at its middle's atoms, whose slope is the field. In a polar (001) fluorite that line is fitted with a tail from each face, which falls to 31% a plane, so its field is the one that the middle would have without the faces' distortions. A cubic electrode on a perovskite starts from one registry in both polarities, and otherwise each polarity has its own lowest interfaces. A change in their bonding can outweigh the imperfect screening, and reverse the sign. The barriers' changes on switching also miss our mark. Eight are a mean of 0.7 eV (130%) from measured ones, which is worse than guessing no change. SrRuO₃'s screening length on BaTiO₃ is 2.1 and 3.4 times two measured ones. An electrode twice as thick moved two stacks' changes by 0.05 eV (14 and 10%). Faces of nearly the same energy can have very different barriers, and the search can miss a lower one. Between HfO₂, Hf₀.₅Zr₀.₅O₂ and ZrO₂ on one electrode, beyond the usual shift between those films, 30% of the barriers differed by over 0.25 eV (14% of their mean), and the worst by 2.5 eV, which can reverse the change on switching. So such a difference may come from the face that was found, and not from the film or electrode."], "members": [{"member": "Mo(110)", "note": "Its cell has 79 Å², with an electrode strained by up to 3%. The film is reconstructed at the face that the polarisation points towards, which can move a barrier by several tenths of an eV. It has doubts on a distorted electrode.", "r²SCAN+rVV10": -1.01, "PBEsol": -0.93, "LDA": -0.92, "RPBE": -0.96, "TASK": -1.08}, {"member": "Ti-ended TiN(111)", "note": "Its cell has 79 Å², with an electrode strained by up to 1%. The film is reconstructed at both faces, which can move a barrier by several tenths of an eV. It has doubts on a distorted electrode.", "r²SCAN+rVV10": -0.22, "PBEsol": -0.2, "LDA": -0.18, "RPBE": -0.21, "TASK": -0.28}, {"member": "W(110)", "note": "Its cell has 79 Å², with an electrode strained by up to 2%. The film is reconstructed at the face that the polarisation points towards, which can move a barrier by several tenths of an eV. It has doubts on a distorted electrode.", "r²SCAN+rVV10": -0.89, "PBEsol": -0.82, "LDA": -0.81, "RPBE": -0.85, "TASK": -0.96}], "agreement": {"margin": 0.05, "all methods": {"on_each_member's_sign": {"agree": 3, "disagree": 0}, "on_each_pair's_order": {"agree": 3, "disagree": 0}}, "PBEsol against r²SCAN+rVV10": {"on_each_member's_sign": {"agree": 3, "disagree": 0}, "on_each_pair's_order": {"agree": 3, "disagree": 0}, "mean_difference": 0.0567, "mean_absolute_difference_as_percent_of_the_mean_size": 8.0, "mean_absolute_difference_in_changes_between_members_as_percent_of_their_mean_size": 7.6}, "LDA against r²SCAN+rVV10": {"on_each_member's_sign": {"agree": 3, "disagree": 0}, "on_each_pair's_order": {"agree": 3, "disagree": 0}, "mean_difference": 0.07, "mean_absolute_difference_as_percent_of_the_mean_size": 9.9, "mean_absolute_difference_in_changes_between_members_as_percent_of_their_mean_size": 6.3}, "RPBE against r²SCAN+rVV10": {"on_each_member's_sign": {"agree": 3, "disagree": 0}, "on_each_pair's_order": {"agree": 3, "disagree": 0}, "mean_difference": 0.0333, "mean_absolute_difference_as_percent_of_the_mean_size": 4.7, "mean_absolute_difference_in_changes_between_members_as_percent_of_their_mean_size": 5.1}, "TASK against r²SCAN+rVV10": {"on_each_member's_sign": {"agree": 3, "disagree": 0}, "on_each_pair's_order": {"agree": 3, "disagree": 0}, "mean_difference": -0.0667, "mean_absolute_difference_as_percent_of_the_mean_size": 9.4, "mean_absolute_difference_in_changes_between_members_as_percent_of_their_mean_size": 1.3}}}, {"quantity": "the top electrode's effective screening length, in Å", "methods_and_checks": ["Each is a shorted, periodic stack at 0 K, relaxed in r²SCAN+rVV10 in VASP from one domain, with interfaces that the learned potential PET-MAD proposed. The other methods are single points on that structure. The electrodes are strained onto the film, by amounts and in cells that can differ between members. An alloy is one ordered arrangement. A stack with an electrode of pure Fe, Co or Ni has collinear spin, and any other has no spin, even if it's magnetic. A barrier is the distance from the Fermi level to the film's band edge, extrapolated to its outermost cations along the straight line of the electrostatic potential at its middle's atoms, whose slope is the field. In a polar (001) fluorite that line is fitted with a tail from each face, which falls to 31% a plane, so its field is the one that the middle would have without the faces' distortions. The effective screening length is ε₀ times the barrier's change on switching, over the displacement field's. A cubic electrode on a perovskite starts from one registry in both polarities, and otherwise each polarity has its own lowest interfaces. A change in their bonding can outweigh the imperfect screening, and reverse the sign. The barriers' changes on switching also miss our mark. Eight are a mean of 0.7 eV (130%) from measured ones, which is worse than guessing no change. SrRuO₃'s screening length on BaTiO₃ is 2.1 and 3.4 times two measured ones. An electrode twice as thick moved two stacks' changes by 0.05 eV (14 and 10%). Faces of nearly the same energy can have very different barriers, and the search can miss a lower one. Between HfO₂, Hf₀.₅Zr₀.₅O₂ and ZrO₂ on one electrode, beyond the usual shift between those films, 30% of the barriers differed by over 0.25 eV (14% of their mean), and the worst by 2.5 eV, which can reverse the change on switching. So such a difference may come from the face that was found, and not from the film or electrode."], "members": [{"member": "Mo(110)", "note": "Its cell has 79 Å², with an electrode strained by up to 3%. The film is reconstructed at the face that the polarisation points towards, which can move a barrier by several tenths of an eV. It has doubts on a distorted electrode.", "r²SCAN+rVV10": -0.077}, {"member": "Ti-ended TiN(111)", "note": "Its cell has 79 Å², with an electrode strained by up to 1%. The film is reconstructed at both faces, which can move a barrier by several tenths of an eV. It has doubts on a distorted electrode.", "r²SCAN+rVV10": -0.02}, {"member": "W(110)", "note": "Its cell has 79 Å², with an electrode strained by up to 2%. The film is reconstructed at the face that the polarisation points towards, which can move a barrier by several tenths of an eV. It has doubts on a distorted electrode.", "r²SCAN+rVV10": -0.064}]}, {"quantity": "the built-in voltage, as the top's electron barrier less the bottom's at no displacement field, in V", "methods_and_checks": ["Each is a shorted, periodic stack at 0 K, relaxed in r²SCAN+rVV10 in VASP from one domain, with interfaces that the learned potential PET-MAD proposed. The other methods are single points on that structure. The electrodes are strained onto the film, by amounts and in cells that can differ between members. An alloy is one ordered arrangement. A stack with an electrode of pure Fe, Co or Ni has collinear spin, and any other has no spin, even if it's magnetic. A barrier is the distance from the Fermi level to the film's band edge, extrapolated to its outermost cations along the straight line of the electrostatic potential at its middle's atoms, whose slope is the field. In a polar (001) fluorite that line is fitted with a tail from each face, which falls to 31% a plane, so its field is the one that the middle would have without the faces' distortions. The four built-in voltages that we checked against measurements were a mean of 1.3 V (about 190%) off, and two had the wrong sign. Faces of nearly the same energy can have very different barriers, and the search can miss a lower one. Between HfO₂, Hf₀.₅Zr₀.₅O₂ and ZrO₂ on one electrode, beyond the usual shift between those films, 30% of the barriers differed by over 0.25 eV (14% of their mean), and the worst by 2.5 eV, which can reverse the change on switching. So such a difference may come from the face that was found, and not from the film or electrode."], "members": [{"member": "Mo(110)", "note": "Its cell has 79 Å², with an electrode strained by up to 3%. The film is reconstructed at the face that the polarisation points towards, which can move a barrier by several tenths of an eV. It has doubts on a distorted electrode.", "r²SCAN+rVV10": 0.98, "PBEsol": 0.92, "LDA": 0.93, "RPBE": 0.92, "TASK": 1.06}, {"member": "Ti-ended TiN(111)", "note": "Its cell has 79 Å², with an electrode strained by up to 1%. The film is reconstructed at both faces, which can move a barrier by several tenths of an eV. It has doubts on a distorted electrode.", "r²SCAN+rVV10": 1.97, "PBEsol": 1.79, "LDA": 1.78, "RPBE": 1.81, "TASK": 2.17}, {"member": "W(110)", "note": "Its cell has 79 Å², with an electrode strained by up to 2%. The film is reconstructed at the face that the polarisation points towards, which can move a barrier by several tenths of an eV. It has doubts on a distorted electrode.", "r²SCAN+rVV10": 0.7, "PBEsol": 0.67, "LDA": 0.67, "RPBE": 0.66, "TASK": 0.74}], "agreement": {"margin": 0.05, "all methods": {"on_each_member's_sign": {"agree": 3, "disagree": 0}, "on_each_pair's_order": {"agree": 3, "disagree": 0}}, "PBEsol against r²SCAN+rVV10": {"on_each_member's_sign": {"agree": 3, "disagree": 0}, "on_each_pair's_order": {"agree": 3, "disagree": 0}, "mean_difference": -0.09, "mean_absolute_difference_as_percent_of_the_mean_size": 7.4, "mean_absolute_difference_in_changes_between_members_as_percent_of_their_mean_size": 11.8}, "LDA against r²SCAN+rVV10": {"on_each_member's_sign": {"agree": 3, "disagree": 0}, "on_each_pair's_order": {"agree": 3, "disagree": 0}, "mean_difference": -0.09, "mean_absolute_difference_as_percent_of_the_mean_size": 7.4, "mean_absolute_difference_in_changes_between_members_as_percent_of_their_mean_size": 12.6}, "RPBE against r²SCAN+rVV10": {"on_each_member's_sign": {"agree": 3, "disagree": 0}, "on_each_pair's_order": {"agree": 3, "disagree": 0}, "mean_difference": -0.0867, "mean_absolute_difference_as_percent_of_the_mean_size": 7.1, "mean_absolute_difference_in_changes_between_members_as_percent_of_their_mean_size": 9.4}, "TASK against r²SCAN+rVV10": {"on_each_member's_sign": {"agree": 3, "disagree": 0}, "on_each_pair's_order": {"agree": 3, "disagree": 0}, "mean_difference": 0.107, "mean_absolute_difference_as_percent_of_the_mean_size": 8.8, "mean_absolute_difference_in_changes_between_members_as_percent_of_their_mean_size": 12.6}}}, {"quantity": "the energy polarised upwards less downwards, in J/m²", "methods_and_checks": ["Each is a shorted, periodic stack at 0 K, relaxed in r²SCAN+rVV10 in VASP from one domain, with interfaces that the learned potential PET-MAD proposed. The other methods are single points on that structure. The electrodes are strained onto the film, by amounts and in cells that can differ between members. An alloy is one ordered arrangement. A stack with an electrode of pure Fe, Co or Ni has collinear spin, and any other has no spin, even if it's magnetic. These energies have no measured values to be checked against. Faces of nearly the same energy can have very different barriers, and the search can miss a lower one. Between HfO₂, Hf₀.₅Zr₀.₅O₂ and ZrO₂ on one electrode, beyond the usual shift between those films, 30% of the barriers differed by over 0.25 eV (14% of their mean), and the worst by 2.5 eV, which can reverse the change on switching. So such a difference may come from the face that was found, and not from the film or electrode."], "members": [{"member": "Mo(110)", "note": "Its cell has 79 Å², with an electrode strained by up to 3%. The film is reconstructed at the face that the polarisation points towards, which can move a barrier by several tenths of an eV. It has doubts on a distorted electrode.", "r²SCAN+rVV10": -1.31, "PBEsol": -1.19, "LDA": -1.29, "RPBE": -0.86}, {"member": "Ti-ended TiN(111)", "note": "Its cell has 79 Å², with an electrode strained by up to 1%. The film is reconstructed at both faces, which can move a barrier by several tenths of an eV. It has doubts on a distorted electrode.", "r²SCAN+rVV10": -2.23, "PBEsol": -2.0, "LDA": -2.05, "RPBE": -1.72}, {"member": "W(110)", "note": "Its cell has 79 Å², with an electrode strained by up to 2%. The film is reconstructed at the face that the polarisation points towards, which can move a barrier by several tenths of an eV. It has doubts on a distorted electrode.", "r²SCAN+rVV10": -1.1, "PBEsol": -1.02, "LDA": -1.15, "RPBE": -0.64}], "agreement": {"margin": 0.03, "all methods": {"on_each_member's_sign": {"agree": 3, "disagree": 0}, "on_each_pair's_order": {"agree": 3, "disagree": 0}}, "PBEsol against r²SCAN+rVV10": {"on_each_member's_sign": {"agree": 3, "disagree": 0}, "on_each_pair's_order": {"agree": 3, "disagree": 0}, "mean_difference": 0.143, "mean_absolute_difference_as_percent_of_the_mean_size": 9.3, "mean_absolute_difference_in_changes_between_members_as_percent_of_their_mean_size": 13.3}, "LDA against r²SCAN+rVV10": {"on_each_member's_sign": {"agree": 3, "disagree": 0}, "on_each_pair's_order": {"agree": 3, "disagree": 0}, "mean_difference": 0.05, "mean_absolute_difference_as_percent_of_the_mean_size": 5.4, "mean_absolute_difference_in_changes_between_members_as_percent_of_their_mean_size": 20.4}, "RPBE against r²SCAN+rVV10": {"on_each_member's_sign": {"agree": 3, "disagree": 0}, "on_each_pair's_order": {"agree": 3, "disagree": 0}, "mean_difference": 0.473, "mean_absolute_difference_as_percent_of_the_mean_size": 30.6, "mean_absolute_difference_in_changes_between_members_as_percent_of_their_mean_size": 5.3}}}]}